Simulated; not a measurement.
{"material": "Hf₂Ga on O-terminated diamond(001)", "family": "contacts to diamond", "design": {"semiconductor": "diamond", "face": "(001)", "contact": "Hf2Ga", "termination": "O"}, "name": "Hf₂Ga on O-terminated diamond(001)", "semiconductor": "diamond", "semiconductor_face": "(001)", "contact": "Hf2Ga", "contact_structure": "relaxed from COD 1524524", "contact_space_group": "I4/mcm", "spin": "none, so any magnetic order is left out", "terminating_element": "O", "segregated_element": null, "method": "Periodic cells of alternating semiconductor and contact, each with two interfaces and its own orientation of the contact, which takes the strain. The learned potential PET-MAD chose each cell's endings and arrangement. Our DFT code then relaxed all but the semiconductor's middle in r²SCAN (PAW, 480 eV). A barrier joins r²SCAN's Fermi level to the bulk's HSE06 band edges through the electrostatic potential in that middle, with spin–orbit coupling in the valence edge. It and the interface energy are means of the cell's two interfaces. The interface energy is against the bulk semiconductor and the strained contact, whose strain energy is the learned potential's, at the chemical potentials given, which are in the middle of any range that is left free, and against the pure element for any added atoms. That with no reservoir has each cell at the potentials that favour it least, of those that the two crystals allow. A relaxation has settled once its forces are under 0.12 eV/Å and the next step promises under 0.03 eV, or once they are under 0.35 eV/Å and two steps have gained under 0.03 eV.", "check_against_measurements": {"summary": "This method failed its comparison with measurements on such contacts. Against published hole barriers of 38 contacts on bare or terminated diamond, it was 0.62 eV off (root mean square), and 0.31 eV too high on average. The difference between two contacts or terminations was 0.66 eV off, which ties with the 0.67 eV of predicting none. Compounds and interface energies are unchecked. That comparison came before terminated faces were made to keep their order, and a rerun of most of those cases was no better. The calculated gap is 5.30 eV, against a measured 5.47 (as quoted by Baumann and Nemanich, Journal of Applied Physics 83, 2072, 1998). So these values are this method's, and aren't known to be a real contact's.", "properties": {}}, "notes": ["with one cell, the barrier is that of the arrangement found, and another search could give a different one", "the interface energy includes the added atoms' binding, against their own gas or crystal, so it can be negative", "every interface is clean and at 0 K; the search lets the outer 3 to 4 Å of each crystal mix, which for a reactive metal can take up most or all of the contact, as that may be only 11 Å thick", "the search is short and can miss the lowest arrangement, and the barriers have no image lowering or band bending", "the k-mesh is shifted to leave out the zone's centre, so states at a band's very edge aren't sampled; a negative barrier means that the Fermi level lies in the band, and its size is rough", "VASP supplied the band edges' small steps from the k-mesh to the true extrema, and the spin–orbit shift", "each face has one terminating atom for each of its outer atoms, and the search favoured arrangements that keep that layer on it under the contact"], "electron_barrier_eV": 2.8, "hole_barrier_eV": 2.49, "hse06_band_gap_eV": 5.3, "interface_energy_J_per_m2": -5.53, "interface_energy_with_no_reservoir_J_per_m2": -5.31, "values_are": "means over the cells", "cells_without_a_result": 0, "barrier_standard_error_eV": 0.52, "barrier_standard_error_is": "from the 0.52 eV by which such a contact's cells usually scatter", "chemical_potentials_against_the_elements_eV": {"C": 0.0, "Hf": -0.35, "Ga": -0.7}, "cells": [{"contact_face": "(110)", "contact_strains_percent": [6.6, -4.4], "area_angstrom2": 25.4, "formula": "C80Ga6Hf14O8", "electron_barrier_eV": 2.8, "hole_barrier_eV": 2.49, "interface_energy_J_per_m2": -5.53, "k_mesh": [6, 6, 1], "largest_force_eV_per_angstrom": 0.345, "relaxation_settled": true, "thickest_mixed_layer_angstrom": 0.0, "contact_atoms": 20, "contact_atoms_over_3.6_angstrom_from_the_semiconductors": 16, "structure_from_the_learned_potential": {"lattice_angstrom": [[-5.035, 0.0, 0.0], [-2.518, -5.035, 0.0], [-1.244, 2.505, 35.615]], "species": ["Hf", "Hf", "Hf", "O", "O", "O", "O", "C", "C", "C", "C", "C", "C", "C", "C", "C", "C", "C", "C", "C", "C", "C", "C", "C", "C", "C", "C", "C", "C", "C", "C", "C", "C", "C", "C", "C", "C", "C", "C", "C", "C", "C", "C", "C", "C", "C", "C", "C", "C", "C", "C", "C", "C", "C", "C", "C", "C", "C", "C", "C", "C", "C", "C", "C", "C", "C", "C", "C", "C", "C", "C", "C", "C", "C", "C", "C", "C", "C", "C", "C", "C", "C", "C", "C", "C", "C", "C", "O", "O", "O", "O", "Hf", "Hf", "Hf", "Ga", "Ga", "Hf", "Hf", "Hf", "Hf", "Ga", "Ga", "Hf", "Hf", "Hf", "Hf", "Ga", "Ga"], "cartesian_positions_angstrom": [[-3.785, -2.532, -11.001], [-1.263, -1.079, -9.593], [-6.295, -4.047, -9.516], [-2.46, -2.546, -8.489], [-5.105, -2.545, -8.481], [-2.498, -0.034, -8.317], [-0.027, -0.032, -8.323], [-5.453, -2.531, -7.104], [-2.118, -2.535, -7.111], [-2.948, -5.019, -7.012], [-4.608, -5.029, -7.005], [-5.118, -1.269, -6.247], [-2.447, -1.278, -6.25], [-2.527, -3.767, -6.236], [-5.031, -3.764, -6.244], [-3.78, -1.272, -5.416], [-6.297, -3.833, -5.345], [-3.782, -3.697, -5.328], [-1.263, -1.27, -5.279], [-3.776, -0.023, -4.474], [-3.78, -2.497, -4.451], [-3.776, -5.018, -4.439], [-6.292, -2.533, -4.435], [-2.518, -5.036, -3.561], [-5.036, -5.036, -3.561], [-5.036, -2.518, -3.561], [-2.518, -2.518, -3.561], [-2.518, -3.777, -2.67], [-5.036, -3.777, -2.67], [-5.036, -1.259, -2.67], [-2.518, -1.259, -2.67], [-3.777, -1.259, -1.78], [-1.259, -1.259, -1.78], [-3.777, -3.777, -1.78], [-6.294, -3.777, -1.78], [-6.294, -5.036, -0.89], [-3.777, -5.036, -0.89], [-3.777, -2.518, -0.89], [-1.259, -2.518, -0.89], [-2.518, -2.518, 0.0], [-5.036, -2.518, 0.0], [-2.518, -5.036, 0.0], [-2.518, 0.0, 0.0], [-2.518, -1.259, 0.89], [-5.036, -1.259, 0.89], [-2.518, -3.777, 0.89], [-5.036, -3.777, 0.89], [-6.294, -3.777, 1.78], [-3.777, -3.777, 1.78], [-3.777, -1.259, 1.78], [-1.259, -1.259, 1.78], [-1.259, -2.518, 2.67], [-3.777, -2.518, 2.67], [-3.777, 0.0, 2.67], [-1.259, 0.0, 2.67], [-5.036, -5.036, 3.561], [-2.518, -5.036, 3.561], [-2.518, -2.518, 3.561], [-5.036, -2.518, 3.561], [-5.037, -1.254, 4.449], [-2.524, -3.778, 4.448], [-2.522, -1.264, 4.451], [-5.044, -3.774, 4.45], [-3.78, -1.26, 5.339], [-3.781, -3.771, 5.338], [-6.304, -3.775, 5.339], [-1.261, -1.261, 5.341], [-3.777, 0.002, 6.222], [-1.262, 0.002, 6.216], [-3.784, -2.515, 6.228], [-6.296, -2.522, 6.231], [-5.04, -0.021, 7.093], [-2.522, -2.512, 7.105], [-5.032, -5.018, 7.116], [-5.041, -2.54, 7.134], [-2.523, -3.802, 7.94], [-2.515, -1.18, 7.995], [-5.041, -1.316, 8.0], [-5.034, -3.786, 8.077], [-3.777, -1.25, 8.904], [-1.261, -1.256, 8.908], [-3.702, -3.791, 8.911], [-6.374, -3.796, 8.906], [-1.687, -2.51, 9.676], [-3.347, -2.508, 9.674], [-0.853, -0.014, 9.768], [-4.186, -0.02, 9.772], [-1.291, -2.549, 10.988], [-3.742, -2.547, 10.989], [-3.846, -0.027, 11.151], [-1.187, -0.028, 11.151], [-5.033, -1.532, 12.181], [-2.516, -3.601, 12.259], [-2.52, -0.024, 13.666], [-6.286, -2.537, 14.481], [-3.775, -2.539, 14.482], [-5.031, -0.026, 15.253], [-2.514, -1.487, 16.806], [-5.033, -3.583, 16.805], [-5.033, -0.014, 18.272], [-3.77, -2.534, 19.136], [-6.287, -2.533, 19.136], [-2.513, -0.015, 19.997], [-5.027, -1.489, 21.47], [-2.512, -3.585, 21.47], [-2.509, -0.027, 23.01], [-6.285, -2.539, 23.791], [-3.761, -2.54, 23.792]]}, "structure_relaxed_in_r2scan": {"lattice_angstrom": [[-5.035, 0.0, 0.0], [-2.518, -5.035, 0.0], [-1.25, 2.505, 35.675]], "species": ["Hf", "Hf", "Hf", "O", "O", "O", "O", "C", "C", "C", "C", "C", "C", "C", "C", "C", "C", "C", "C", "C", "C", "C", "C", "C", "C", "C", "C", "C", "C", "C", "C", "C", "C", "C", "C", "C", "C", "C", "C", "C", "C", "C", "C", "C", "C", "C", "C", "C", "C", "C", "C", "C", "C", "C", "C", "C", "C", "C", "C", "C", "C", "C", "C", "C", "C", "C", "C", "C", "C", "C", "C", "C", "C", "C", "C", "C", "C", "C", "C", "C", "C", "C", "C", "C", "C", "C", "C", "O", "O", "O", "O", "Hf", "Hf", "Hf", "Ga", "Ga", "Hf", "Hf", "Hf", "Hf", "Ga", "Ga", "Hf", "Hf", "Hf", "Hf", "Ga", "Ga"], "cartesian_positions_angstrom": [[-3.783, -2.516, -11.186], [-1.266, -1.081, -9.634], [-6.301, -4.04, -9.516], [-2.459, -2.538, -8.463], [-5.108, -2.538, -8.46], [-2.488, -0.024, -8.328], [-0.046, -0.021, -8.326], [-5.459, -2.528, -7.105], [-2.116, -2.524, -7.109], [-2.954, -5.017, -7.016], [-4.617, -5.015, -7.019], [-5.11, -1.262, -6.249], [-2.446, -1.264, -6.246], [-2.517, -3.76, -6.243], [-5.036, -3.762, -6.238], [-3.78, -1.263, -5.414], [-6.295, -3.832, -5.333], [-3.775, -3.697, -5.336], [-1.259, -1.274, -5.276], [-3.776, -0.023, -4.466], [-3.771, -2.491, -4.457], [-3.776, -5.018, -4.443], [-6.3, -2.534, -4.432], [-2.518, -5.036, -3.561], [-5.036, -5.036, -3.561], [-5.036, -2.518, -3.561], [-2.518, -2.518, -3.561], [-2.518, -3.777, -2.67], [-5.036, -3.777, -2.67], [-5.036, -1.259, -2.67], [-2.518, -1.259, -2.67], [-3.777, -1.259, -1.78], [-1.259, -1.259, -1.78], [-3.777, -3.777, -1.78], [-6.294, -3.777, -1.78], [-6.294, -5.036, -0.89], [-3.777, -5.036, -0.89], [-3.777, -2.518, -0.89], [-1.259, -2.518, -0.89], [-2.518, -2.518, 0.0], [-5.036, -2.518, 0.0], [-2.518, -5.036, 0.0], [-2.518, 0.0, 0.0], [-2.518, -1.259, 0.89], [-5.036, -1.259, 0.89], [-2.518, -3.777, 0.89], [-5.036, -3.777, 0.89], [-6.294, -3.777, 1.78], [-3.777, -3.777, 1.78], [-3.777, -1.259, 1.78], [-1.259, -1.259, 1.78], [-1.259, -2.518, 2.67], [-3.777, -2.518, 2.67], [-3.777, 0.0, 2.67], [-1.259, 0.0, 2.67], [-5.036, -5.036, 3.561], [-2.518, -5.036, 3.561], [-2.518, -2.518, 3.561], [-5.036, -2.518, 3.561], [-5.037, -1.258, 4.453], [-2.515, -3.777, 4.451], [-2.524, -1.261, 4.451], [-5.038, -3.775, 4.453], [-3.78, -1.268, 5.34], [-3.774, -3.781, 5.333], [-6.296, -3.775, 5.34], [-1.264, -1.262, 5.334], [-3.774, -0.003, 6.22], [-1.26, -0.003, 6.222], [-3.78, -2.527, 6.232], [-6.291, -2.518, 6.234], [-5.034, -0.022, 7.099], [-2.518, -2.506, 7.115], [-5.036, -5.012, 7.128], [-5.035, -2.538, 7.145], [-2.514, -3.8, 7.949], [-2.519, -1.182, 8.011], [-5.037, -1.312, 8.014], [-5.028, -3.782, 8.089], [-3.777, -1.245, 8.92], [-1.261, -1.249, 8.921], [-3.696, -3.788, 8.924], [-6.362, -3.786, 8.92], [-1.685, -2.506, 9.694], [-3.35, -2.503, 9.693], [-0.844, -0.014, 9.783], [-4.191, -0.009, 9.781], [-1.294, -2.549, 11.003], [-3.742, -2.548, 11.002], [-3.847, -0.021, 11.135], [-1.188, -0.022, 11.136], [-5.035, -1.527, 12.192], [-2.518, -3.602, 12.309], [-2.517, -0.006, 13.86], [-6.29, -2.522, 14.497], [-3.78, -2.52, 14.499], [-5.035, -0.009, 15.28], [-2.511, -1.465, 16.818], [-5.038, -3.549, 16.821], [-5.033, 0.008, 18.303], [-3.774, -2.508, 19.165], [-6.292, -2.508, 19.184], [-2.516, 0.008, 20.045], [-5.028, -1.468, 21.532], [-2.519, -3.551, 21.526], [-2.515, -0.014, 23.068], [-6.296, -2.525, 23.851], [-3.771, -2.526, 23.853]]}}], "notes_on_the_results": {"notes": ["the search could add or remove atoms at the chemical potentials given, as if from a reservoir, and the interface energy includes what that gained; had the two crystals been their only source, with pure elements left over, the same cells would give −5.31 J/m², or less if those elements reacted in turn"]}, "run_times": ["structure search with the learned potential PET-MAD (108 atoms): 651 s on 16 vCPUs (AMD EPYC).", "r²SCAN relaxation in our DFT code (108 atoms): 367 s on 16 vCPUs (Intel Xeon).", "r²SCAN single point in our DFT code (108 atoms): 302 s on 16 vCPUs (Intel Xeon)."]}